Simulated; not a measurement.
{"formula": "ScCuB4", "space_group": "Pbam", "property": "orbital make-up of the electronic states", "method": {"name": "r²SCAN, with Löwdin's projections of the states", "program": "our DFT code", "known_error": "In our tests on 61 crystals, our DFT code and VASP agreed within 0.05 eV on a centre and 1 point on a share nine times in ten, but another choice of orbitals often changes a share by 10 to 60% of itself, and typically moves a centre by 0.1 eV, or by 0.3 for an early metal's d and 0.7 for a metal's p."}, "notes": ["Our DFT code projects the states on free atoms' orbitals, made orthogonal by Löwdin's method, and our own script averages over energy, so counts and shares are approximate.", "A shell's centre is the mean energy of the middle 80% of its filled states, over all its element's atoms, and its marks are the means around their 10% and 90% points. Its count includes its share of the bonds, so a formally empty shell has one too.", "Energies are from the Fermi level, and states are counted down to −12 eV, or −17 for Sc 3d and B 2p. A shell may have gaps between its marks, so its centre is a mean and needn't be a level. Weight in a distant band can pull a mark far out, and the centre too.", "Densities of states are of both spins, and are converged to about 5%, except beside narrow peaks and in dips. Those at the Fermi level are averaged over about 0.1 eV, so beside a steep edge they take in its tail.", "The rest of the states lies in shells that aren't named, such as most elements' outer s, or in no orbital, as between the atoms. Most metals' empty p shells aren't projected on, so their neighbours' counts and shares take in part of that weight.", "The d shell of Sc is wide enough to take in part of the neighbours' states, so its weight in the filled states and at the Fermi level can be too high."], "structure": {"cell": {"a": 5.784, "b": 11.264, "c": 3.354}, "sites": [["Sc", "4g", 0.124, 0.1513, 0], ["Cu", "4g", 0.1339, 0.4108, 0], ["B", "4h", 0.0264, 0.695, 0.5], ["B", "4h", 0.1166, 0.5507, 0.5], ["B", "4h", 0.1346, 0.969, 0.5], ["B", "4h", 0.2106, 0.8137, 0.5]], "relaxed_in": "r²SCAN", "starting_structure": "a calculated one from the Open Quantum Materials Database"}, "values": {"filled_shells": {"Sc 3d": {"electrons_per_atom": 1.8, "centre_eV": -3.32, "lower_mark_eV": -8.6, "upper_mark_eV": -0.4}, "Cu 3d": {"electrons_per_atom": 9.5, "centre_eV": -4.09, "lower_mark_eV": -5.8, "upper_mark_eV": -2.1}, "B 2p": {"electrons_per_atom": 2.6, "centre_eV": -4.59, "lower_mark_eV": -9.6, "upper_mark_eV": -1.0}}, "states_at_the_fermi_level_per_eV_per_atom": 0.31, "mean_states_per_eV_per_atom_in_ranges_from_the_fermi_level": {"−1.5 to 0 eV": 0.32, "−0.3 to 0 eV": 0.37, "0 to 0.3 eV": 0.27, "0 to 1.5 eV": 0.18}, "shares_at_the_fermi_level_percent": {"B 2p": 53, "Sc 3d": 22, "Cu 3d": 18, "the rest": 6}, "states_at_the_fermi_level_per_eV_per_atom_of_its_element": {"Sc 3d": 0.41, "Cu 3d": 0.34, "B 2p": 0.25}}, "ground_state": {"method": "r²SCAN", "program": "our DFT code", "energy_above_hull_meV_per_atom": 50, "magnetic_order": "none"}, "notes_on_the_results": {"notes": ["Within 1.5 eV of the Fermi level the density of states, per eV and atom and averaged over about 0.1 eV, is highest (0.40) at −1.45 eV. Within 1.5 eV of the Fermi level it is lowest (0.11) at +0.90 eV."]}, "run_times": {"this_property": ["Our DFT code, r²SCAN single point with density of states (24 atoms, 264 k-points, 1,440-point k-mesh for the density of states): 61 s on 16 vCPUs (Intel Xeon)."]}}